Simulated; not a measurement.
{"formula": "BaAg6Sn2", "space_group": "P4/mmm", "property": "electric field gradients and quadrupole couplings", "method": {"name": "r²SCAN", "program": "dft", "known_error": "In our tests on 74 crystals, 83 quadrupole couplings of various elements lay typically 10% from the measured ones, and within 25% four times in five, though small ones can be far off."}, "notes": ["The gradients are for atoms at rest. Vzz is the tensor's principal value of largest size. A coupling is the size of eQVzz/h, for the isotope's tabulated quadrupole moment Q (Stone, IAEA, INDC(NDS)-0833, 2021). A site's number counts its element's sites in the structure's order.", "Spin–orbit coupling is left out, which can move the gradients at and beside Sn. In our tests it moved some heavy elements' by next to nothing, and Bi's in Bi₂Se₃ by over half."], "caution": "Some of these results are doubtful; see the notes after them.", "values": {"sites": {"Ba": {"Vzz_1e21_V_per_m2": 1.8, "asymmetry": 0.0, "Vzz_axis": "along c", "isotope": "137Ba", "quadrupole_coupling_size_MHz": 10.2, "highest_NQR_line_MHz": 5.12}, "Ag1": {"Vzz_1e21_V_per_m2": 5.15, "asymmetry": 0.0}, "Ag2": {"Vzz_1e21_V_per_m2": 1.97, "asymmetry": 0.0}, "Ag3": {"Vzz_1e21_V_per_m2": 5.79, "asymmetry": 0.21}, "Sn": {"Vzz_1e21_V_per_m2": 11.7, "asymmetry": 0.0}}}, "structure": {"cell": {"a": 4.802, "c": 8.921}, "sites": [["Ba", "1a", 0, 0, 0], ["Ag", "1b", 0, 0, 0.5], ["Ag", "1d", 0.5, 0.5, 0.5], ["Ag", "4i", 0, 0.5, 0.3268], ["Sn", "2h", 0.5, 0.5, 0.1637]], "relaxed_in": "r²SCAN", "starting_structure": "a calculated one from the Alexandria database"}, "ground_state": {"method": "r²SCAN", "program": "dft", "energy_above_hull_meV_per_atom": 34, "magnetic_order": "none"}, "notes_on_the_results": {"notes": ["At Ba, a coarser mesh of k-points changes the gradient by 9%.", "At Ag1, Ag2, Ag3 and Sn, a coarser mesh of k-points may change the gradient by up to a quarter, or by 0.04 × 10²¹ V/m² where it is small."]}, "run_times": {"this_property": ["r²SCAN single point with electric field gradients (9 atoms, 1,960 k-points): 19 s on 16 vCPUs (AMD EPYC).", "r²SCAN single point with electric field gradients (9 atoms, 968 k-points): 35 s on 4 vCPUs (AMD EPYC).", "Together these used 7.4 vCPU-minutes."]}}